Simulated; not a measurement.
{"formula": "RbNaZrO3", "space_group": "C2/c", "property": "refractive index and optical absorption", "method": {"name": "r²SCAN by independent particles, moved to HSE06's gap, without excitons, local fields, phonons or spin–orbit coupling", "program": "dft", "known_error": "In our tests on 54 crystals with direct gaps over 1.2 eV, it missed the refractive index measured below the gap by 3% on average, while Abbe numbers were about a quarter too high, and absorption near the edge was often only half the measured."}, "notes": ["The remaining notes are on the crystal's structure and ground state.", "The gap in r²SCAN is typically 20 to 30% too narrow, by our tests."], "values": {"refractive_index_at_long_wavelengths": 1.75, "electronic_permittivity": 3.07, "refractive_index_at_589_nm": 1.78, "refractive_index_at_589_nm_by_polarisation": {"along a": 1.73, "along c": 1.79, "along b": 1.82}, "birefringence_at_long_wavelengths": 0.082, "birefringence_at_589_nm": 0.087, "abbe_number": 42, "onset_of_direct_absorption_at_1_per_μm_eV": 5.88, "onset_above_band_gap_eV": 0.53, "onset_of_direct_absorption_at_10_per_μm_eV": 6.2, "direct_absorption_at_589_nm_per_μm": 0, "efficiency_of_an_ideal_solar_cell_0.5_μm_thick_by_direct_absorption_percent": 0.0}, "structure": {"cell": {"a": 6.017, "b": 11.456, "c": 5.853, "beta": 92.68}, "sites": [["Rb", "4e", 0, 0.2321, 0.25], ["Na", "4e", 0, 0.9261, 0.25], ["Zr", "4e", 0, 0.557, 0.25], ["O", "4e", 0, 0.7242, 0.25], ["O", "8f", 0.2224, 0.4914, 0.5002]], "relaxed_in": "r²SCAN", "starting_structure": "a calculated one from the Alexandria database"}, "ground_state": {"method": "r²SCAN", "program": "dft", "energy_above_hull_meV_per_atom": 26, "magnetic_order": "none"}, "notes_on_the_results": {"notes": ["Every transition is moved up by 0.89 eV, which makes the least direct gap 5.42 eV, as in HSE06. The band gap in HSE06 is 5.35 eV, and without phonons nothing is absorbed between the two.", "The transition across r²SCAN's least direct gap, at Γ, is weak: its Kane energy 2|p|²/m is 0.05 eV, as a mean over polarisations. The first transition at that point whose mean Kane energy is 1 eV or more lies 0.84 eV higher.", "Direct absorption that is under 1 per μm, but can still matter in a thick piece, begins at the least direct gap of 5.42 eV.", "Some polarisation reaches 1 per μm at 5.78 eV, and at 6.44 eV all of them do, a spread of 0.66 eV. The first polarisation lies at 8° from a and the last along b, 90° apart.", "Up to 12 eV, the mean ε₂, smoothed by 0.1 eV, has a peak of 5.4 at 8.8 eV.", "The onsets share the error of HSE06's gap. In our tests on crystals other than halides to which it gave 4 to 6 eV, HSE06 missed 14 measured band gaps by 0.4 eV on average, nearly always too narrow, and 28 edges of absorption by as much, either way."]}, "run_times": {"this_property": ["HSE06 single point with band energies (12 atoms, 36 k-points, bands at 5 k-points): 14 s on 16 vCPUs (Intel Xeon).", "r²SCAN single point with independent-particle optics (12 atoms, 90 k-points, 100 bands, k·p interpolation between the k-points): 70 s on 4 vCPUs (Intel Xeon).", "r²SCAN single point with independent-particle optics (12 atoms, 90 k-points, 1 k-point for the optics, 36 empty bands): 24 s on 4 vCPUs (Intel Xeon).", "Together these used 10 vCPU-minutes."]}}